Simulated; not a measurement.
{"formula": "Ti5Si3", "space_group": "P6_3/mcm", "property": "surface energy and work function", "of": {"face": "(0 0 0 1)", "terminations": ["Ti3Si3, with 2 Ti at 1.28 Å beneath it as cut", "2 Ti, with Ti3Si3 at 1.28 Å beneath it as cut"]}, "method": {"name": "r²SCAN on a slab", "program": "dft", "known_error": "In our r²SCAN tests, work functions were 0.2 eV too low on average and up to 0.7 (37 faces of 16 crystals), and five elements' mean surface energies within 21% of measurement; compounds' are untested."}, "notes": ["The surface stress is rough: in our test on one face of a metal, it went from 0.8 to 1.9 N/m with the mesh and the thickness.", "The cut breaks 29.2 Ti–Ti (2.55 to 3.16 Å) and 25.0 Ti–Si (2.63 to 2.76 Å) bonds per nm², for the two new faces together.", "The slab's two sides differ, so its energy and stress are their means, and any pair of numbers is in the order of the terminations.", "The slab is bare and stoichiometric. A learned potential (PET-OMat) chose its cut and starting positions, from which r²SCAN relaxed it, with its middle held. A reconstruction may have been missed, and no other thickness was tried."], "structure": {"cell": {"a": 7.446, "c": 5.109}, "sites": [["Ti", "4d", "1/3", "2/3", 0], ["Ti", "6g", 0.2505, 0, 0.25], ["Si", "6g", 0.608, 0, 0.25]], "relaxed_in": "r²SCAN", "starting_structure": "a measured one from the Crystallography Open Database", "slab": {"atoms": 32, "thickness_A": 10.2, "surface_cell": {"a": 7.45, "b": 7.45, "gamma": 120.0}}}, "values": {"mean_surface_energy_J_per_m2": 2.15, "work_function_eV": [4.33, 2.85], "mean_tensile_surface_stress_averaged_over_directions_N_per_m": 1.6, "outer_atoms_move_out_from_slab_middle_A": [{"Ti": -0.15, "Si": 0.02}, {"Ti": -0.05}]}, "measured": ["Measured on Ti5Si3 (P63/mcm): work function 3.71 eV."], "ground_state": {"method": "r²SCAN", "program": "dft", "energy_above_hull_meV_per_atom": 0, "magnetic_order": "none"}, "notes_on_the_results": {"notes": ["Another cut of this face gives 2.2 J/m²."]}, "run_times": {"this_property": ["The learned potential PET-OMat, first guess at the structure, which DFT may not use (16 atoms): 11 s on 4 vCPUs (AMD EPYC).", "The learned potential PET-OMat, screening and relaxations of candidate slabs, 3 runs (at most 112 atoms): from 34 s (1 face) to 92 s (11 faces) on 16 vCPUs (AMD EPYC), summing to 2.7 min.", "r²SCAN relaxation in a fixed cell, 5 runs (cell with vacuum): from 66 s (32 atoms, 25 k-points, 4 steps) to 10 min (48 atoms, 20 k-points, 5 steps) on 16 vCPUs, summing to 21 min.", "r²SCAN single point, 8 runs: from 12 s (16 atoms, 832 k-points) to 99 s (48 atoms, 48 k-points, cell with vacuum) on 16 vCPUs, summing to 7.3 min.", "Together these used 8.3 vCPU-hours.", "These runs were for 5 cuts of its faces together."]}}